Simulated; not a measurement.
{"formula": "BaCa3F8", "space_group": "Pm-3m", "property": "lattice thermal conductivity", "of": {"temperature_K": 300}, "method": {"name": "the phonons' Boltzmann equation with three-phonon, four-phonon and isotope scattering, and wave-like tunnelling between branches, on forces from r²SCAN", "program": "The DFT code, phono3py 4.13 and FourPhonon 1.3, with our own scripts for the force constants", "known_error": "In our test of r²SCAN near 300 K on 7 crystals with such strongly damped phonons, it was typically a factor of 1.4 from the measured value, and mostly too low."}, "notes": ["Ba and Ca are ordered here on sites with like surroundings, over which a real sample may mix them at random. The conductivity is the ordered model's. Scattering by disorder is left out, so the disordered alloy's may be several times lower, above all where it mixes unlike masses.", "The conductivity is a mean over directions, for the perfect lattice as it is at 0 K, whether or not that survives to this temperature.", "The force constants were fitted to the forces in 48 randomly displaced supercells, with Born charges found by perturbation theory with r²SCAN.", "The strongest bonds set the cubic forces' share, which says little of a loosely held atom.", "The carriers' medians are weighted by the heat that each mode carries, and that of the free path needn't be the product of the other two. These medians follow whichever modes still carry the heat, so more scattering can raise them.", "Branches are counted from the lowest at each wavevector.", "The phonons' mesh has 729 wavevectors, and a listed mode's share of the heat is that of all its equivalent wavevectors together. The modes nearest Γ also stand for the longer waves that the mesh misses, so their shares, and those of the lowest frequencies, depend on the mesh.", "Tunnelling between branches is in the conductivity, and is left out of the shares of the heat and of the medians.", "Wavevectors q are in the reciprocal axes of the conventional cell.", "The remaining notes are on the crystal's structure and ground state.", "The gap of a halide in r²SCAN is typically 25 to 35% too narrow, by our tests."], "caution": "Some of these results are doubtful; see the notes after them.", "values": {"conductivity_W_per_m_K": 2.5, "isotopically_pure_conductivity_W_per_m_K": 2.5, "conductivity_in_100_nm_grains_W_per_m_K": 2.0, "frequency_below_which_heat_is_carried_in_100_nm_grains_cm-1": {"50%": 73, "90%": 216}, "percent_of_heat_by_the_lowest_three_branches_in_100_nm_grains": 68, "lattice_thermal_diffusivity_mm2_per_s": 0.99, "isochoric_heat_capacity_MJ_per_m3_K": 2.48, "heat_carriers": {"median_free_path_nm": 13, "median_speed_km_per_s": 2.7, "median_lifetime_ps": 3.8, "percent_of_heat_capacity_that_carries_half_the_heat": 0.86}, "frequency_below_which_heat_is_carried_cm-1": {"50%": 60, "90%": 194}, "percent_of_heat_by_frequency_cm-1": {"0 to 25": 5, "25 to 50": 33, "50 to 75": 22, "75 to 100": 14, "100 to 125": 3, "125 to 150": 5, "150 to 175": 5, "175 to 200": 4, "200 to 225": 2, "225 to 250": 3, "over 250": 5}, "percent_of_heat_by_branch": {"1": 16, "2": 31, "3": 28, "4": 1, "5": 1, "6": 1, "7 to 36": 21}, "modes_that_carry_the_most_heat": [{"branch": 3, "at": "q = (1/9, 0, 0)", "equivalent_wavevectors": 6, "frequency_cm-1": 40, "speed_km_per_s": 6.0, "lifetime_ps": 18, "percent_of_heat": 10.9}, {"branch": 2, "at": "q = (1/9, 1/9, 0)", "equivalent_wavevectors": 12, "frequency_cm-1": 32, "speed_km_per_s": 3.3, "lifetime_ps": 26, "percent_of_heat": 8.8}, {"branch": 3, "at": "q = (1/9, 1/9, 0)", "equivalent_wavevectors": 12, "frequency_cm-1": 52, "speed_km_per_s": 5.3, "lifetime_ps": 6.1, "percent_of_heat": 5.3}, {"branch": 2, "at": "q = (2/9, 1/9, 0)", "equivalent_wavevectors": 24, "frequency_cm-1": 46, "speed_km_per_s": 3.2, "lifetime_ps": 6.8, "percent_of_heat": 3.2}, {"branch": 3, "at": "q = (2/9, 1/9, 0)", "equivalent_wavevectors": 24, "frequency_cm-1": 81, "speed_km_per_s": 4.7, "lifetime_ps": 2.9, "percent_of_heat": 3.1}, {"branch": 1, "at": "q = (1/9, 0, 0)", "equivalent_wavevectors": 6, "frequency_cm-1": 18, "speed_km_per_s": 2.7, "lifetime_ps": 20, "percent_of_heat": 2.6}, {"branch": 2, "at": "q = (1/9, 0, 0)", "equivalent_wavevectors": 6, "frequency_cm-1": 18, "speed_km_per_s": 2.7, "lifetime_ps": 20, "percent_of_heat": 2.6}, {"branch": 2, "at": "q = (2/9, 1/9, 1/9)", "equivalent_wavevectors": 24, "frequency_cm-1": 51, "speed_km_per_s": 2.9, "lifetime_ps": 5.7, "percent_of_heat": 2.2}], "heat_capacity_weighted_anharmonic_linewidth_percent_of_frequency": 6.8, "cubic_forces_at_classical_thermal_displacements_percent_of_harmonic": 20, "four_phonon_percent_of_heat_carrying_phonons_scattering": 10, "tunnelling_percent_of_conductivity": 19}, "structure": {"cell": {"a": 5.643}, "sites": [["Ba", "1a", 0, 0, 0], ["Ca", "3c", 0, 0.5, 0.5], ["F", "8g", 0.2632, 0.2632, 0.2632]], "relaxed_in": "r²SCAN", "starting_structure": "a calculated one from the Alexandria database"}, "ground_state": {"method": "r²SCAN", "program": "dft", "energy_above_hull_meV_per_atom": 57, "magnetic_order": "none"}, "notes_on_the_results": {"notes": ["The conductivity would be 10% higher without four-phonon scattering, and unchanged in the relaxation-time approximation.", "Our own correction for the longest sound waves, which phono3py's mesh samples poorly, gives 11% of the conductivity.", "The grains' walls are taken to scatter every phonon. The conductivity in grains includes 0.47 W/(m K) of tunnelling, which was calculated again with the walls' scattering added to the modes' widths.", "Tunnelling isn't calculated again for the mean values without four-phonon scattering and with one isotope of each element, but is held at 0.47 W/(m K).", "By the fitted force constants, the lowest optical mode at Γ is 81 cm⁻¹, with 100% of its kinetic energy on F; and the lowest mode of the waves that double the cell, at X, is 67 cm⁻¹, moving the atoms mostly across the wavevector, with 58% of its kinetic energy on Ba, 30% on F and 11% on Ca. A mode can be low because its atoms are heavy, so these shares needn't show which atom is held most loosely.", "At 300 K its phonons are strongly damped. Heat then also shifts their frequencies, which is left out, and can change the value by a third or more.", "A separate calculation of its harmonic spectrum, by frozen waves, found no imaginary mode at its own wavevectors."]}, "run_times": {"this_property": ["Drawing of randomly displaced supercells: 1 s on 4 vCPUs (AMD EPYC).", "r²SCAN single point, 26 runs: from 13 s (36 atoms, 6 k-points) to 23 s (60 atoms, 4 k-points) on 4 vCPUs (AMD EPYC), summing to 7.9 min.", "r²SCAN single point, 26 runs: from 7 s (60 atoms, 6 k-points) to 13 s (60 atoms, 9 k-points) on 16 vCPUs (AMD EPYC), summing to 4.1 min.", "r²SCAN DFPT permittivity and Born charges with their ground state (12 atoms, 54 k-points, further k-points of its own for the field's response): 12 s on 4 vCPUs (AMD EPYC).", "phono3py and FourPhonon, phonon Boltzmann transport with three-phonon scattering and randomly sampled four-phonon processes, after a fit of force constants to given forces (12 atoms, 729 three-phonon q-points): 82 s on 16 vCPUs (AMD EPYC).", "Together these used 2.0 vCPU-hours."]}}